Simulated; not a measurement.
{"formula": "Nb2AuSn", "space_group": "I4/mmm", "property": "electron–phonon coupling and superconductivity", "method": {"name": "Harmonic phonons and their coupling to the electrons by linear response in r²SCAN, without spin–orbit coupling, and then the isotropic Eliashberg equations, with an assumed μ* of 0.13, the conventional value (arXiv:cond-mat/9604124), which we take at the phonons' root mean square energy", "program": "dft", "known_error": "In our tests on 39 superconductors it gave 0.3 to 5.5 times the measured transition temperature, and typically 1.3 times, on 20 its λ was typically 1.5 times the value inferred from experiment, and a few metals that hardly superconduct, or don't, got transitions of up to 12 K."}, "notes": ["The mesh of phonons stands for a supercell 11 Å wide. The electrons' smearing of 0.4 eV, with which the phonons were calculated, can hide a weak charge-density wave. For the sums over the Fermi surface, the phonons and their coupling were interpolated onto a much denser mesh.", "Spin–orbit coupling is left out, which may matter with Au.", "A transition temperature of zero means that none was found down to 0.1 K."], "structure": {"cell": {"a": 4.06, "c": 8.867}, "sites": [["Nb", "4d", 0, 0.5, 0.25], ["Au", "2a", 0, 0, 0], ["Sn", "2b", 0, 0, 0.5]], "relaxed_in": "r²SCAN", "starting_structure": "a calculated one from the Alexandria database"}, "values": {"electron_phonon_coupling_lambda": 0.23, "lambda_by_the_element_that_moves": {"Nb": 0.14, "Au": 0.05, "Sn": 0.04}, "three_lowest_branches_share_of_lambda_percent": 28, "most_strongly_coupled_share_of_the_zone_that_gives_half_of_lambda_percent": 26, "superconducting_temperature_K": 0.0, "superconducting_temperature_at_other_mu_star_K": {"0.10": 0, "0.16": 0}, "superconducting_temperature_anisotropic_K": 0.0, "sommerfeld_coefficient_with_phonon_enhancement_mJ_per_K2_per_mol_of_formula_units": 3.5, "states_of_both_spins_at_fermi_level_per_eV_per_atom": 0.3, "plasma_energy_eV": 4.6, "root_mean_square_fermi_speed_1e6_m_per_s": 0.71, "coupling_weighted_logarithmic_mean_phonon_energy_meV": 15, "coupling_weighted_root_mean_square_phonon_energy_meV": 18, "lambda_times_mean_square_phonon_energy_meV2": 79, "phonon_energy_below_which_half_of_lambda_lies_meV": 16, "highest_phonon_energy_meV": 29}, "ground_state": {"method": "r²SCAN", "program": "dft", "energy_above_hull_meV_per_atom": 0, "magnetic_order": "none"}, "notes_on_the_results": {"notes": ["With an eighth of the points on the mesh for the Fermi surface, λ comes out within 1%. The full mesh's density of states is within 3% of the converged one. The phonons' own mesh wasn't refined. At q = (0.5, 0, 0.5) in the reciprocal axes of the cell that is given, where a distortion would double the primitive cell, the phonons are merely interpolated, so an instability there could be missed."]}, "run_times": {"this_property": ["r²SCAN single point (4 atoms, 128 k-points): 5 s on 4 vCPUs (Intel Xeon).", "r²SCAN relaxation (4 atoms, 600 k-points, 3 steps): 15 s on 4 vCPUs (Intel Xeon).", "r²SCAN relaxation (4 atoms, 3,200 k-points, 2 steps): 8 s on 16 vCPUs (Intel Xeon).", "r²SCAN DFPT electron–phonon coupling with its ground state, Boltzmann resistivity and Eliashberg equations (4 atoms, 432 k-points, 16-point q-mesh, 8,192-point fine k- and q-mesh): 46 min on 16 vCPUs (Intel Xeon).", "Together these used 12 vCPU-hours."]}}